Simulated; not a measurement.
{"formula": "MgIn2S4", "space_group": "Imma", "property": "the elastic constants, and the bulk, shear and Young's moduli", "method": {"name": "small strains, starting from the crystal as relaxed in vdW-DF-cx", "program": "VASP 6.6.1", "run_in": "vdW-DF-cx", "as_run": ["VASP strained the relaxed crystal, in vdW-DF-cx."], "by_quantity": ["elastic constant C₁₁, elastic constant C₁₂, elastic constant C₁₃, elastic constant C₃₃, elastic constant C₄₄, elastic constant C₆₆: vdW-DF-cx; in the model cell's axes, which needn't be the real crystal's"], "in_general": "The cell is strained slightly along each independent direction, its atoms are relaxed, and the elastic constants are read from the stresses, in the ground state's own method and magnetic order. The moduli are Hill's means for a dense polycrystal at 0 K. They say how a perfect crystal gives at first, and nothing of when it yields or breaks. Our DFT code, VASP or ABINIT gives the forces and stresses, and our own scripts fit the constants to them. Outside our DFT code they also relax the atoms, and they correct VASP's stress for its cutoff.", "caveats": ["The real crystal is a cubic spinel that is mostly inverse, with Mg and In mixed on the octahedral sites. This is an ordered model of the wholly inverse one, in Imma, whose a and b axes lie at 45° to the cube's."]}, "notes": ["VASP strained the relaxed crystal, in vdW-DF-cx."], "values": {"bulk_modulus_in_GPa": 71, "shear_modulus_in_GPa": 25, "Young's_modulus_in_GPa": 68}, "structure": {"cell": {"a": 7.651, "b": 7.567, "c": 10.709}, "sites": [["Mg", "4a", 0, 0, 0], ["In", "4c", 0.25, 0.25, 0.25], ["In", "4e", 0, 0.25, 0.6146], ["S", "8h", 0, 0.0119, 0.2414], ["S", "8i", 0.2272, 0.25, 0.0081]], "relaxed_in": "vdW-DF-cx", "starting_structure": "a guess, made by putting its elements into the structure of NiFe2O4 from the Materials Project"}, "notes_on_the_results": {"notes": ["Elastic constants in GPa (atoms relaxed under strains of about 1%, x along a and y in the plane of a and b): C₁₁ = 120, C₁₂ = 37.1, C₁₃ = 62.3, C₂₂ = 108, C₂₃ = 60.8, C₃₃ = 88.4, C₄₄ = 37.7, C₅₅ = 39.5, C₆₆ = 13.2.", "A polycrystal, by Hill's mean: bulk modulus 70.7 GPa, shear modulus 25.2 GPa, Young's modulus 67.7 GPa, Poisson's ratio 0.34."]}, "run_times": {"this_calculation": ["The learned potential PET-OMat, finite-difference Hessian to precondition DFT's relaxation, 7 runs (14 atoms): 8 to 10 s each on 4 vCPUs (AMD EPYC), summing to 60 s.", "VASP, vdW-DF-cx relaxation in a fixed cell for the elastic constants, 7 runs (14 atoms, 72 k-points): from 6.6 min to 11 min (both of those: 3 steps) on 16 vCPUs, summing to 66 min.", "Together these used 18 vCPU-hours."]}}